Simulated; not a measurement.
{"formula": "Ga3AlP4", "space_group": "P-43m", "property": "a dopant's or impurity's charge states, levels and formation energy", "of": {"defect": "As on Al's site"}, "series": ["Guests on Al's site in Ga3AlP4 (P-43m)", "As on Al's site in different crystals"], "results": {"r²SCAN": {"method": {"name": "r²SCAN supercell at one k-point, searched from several starting structures in PBEsol, corrected for its size, and set against HSE06's band edges, with the energies of the states that are stable or nearly so from a larger supercell of 96 atoms", "program": "VASP 6.6.1 for the supercells and the alignment of the band edges, and our DFT code for the host's permittivities, gap in HSE06 and competing phases, with our own scripts for the search, the relaxations and the size correction", "known_error": "As it's run here, against 16 measured levels of s and p elements on a site (12 in Si or Ge), this method was 0.09 eV off on average, or 7% of the gap (34% at worst), where guessing mid-gap is 31% off. That passed our mark. It gave no value for 2 more. The tests of the method as it's run here weren't blind: the calculation, and our rules for which values count, were refined after results on those cases had been seen, though nothing was fitted to them. Formation energies were checked only for 8 interstitial 3d metals in Si, and were 0.43 eV (16%) from measured ones on average, and mostly too low.", "formation_energies": "They are VASP's, all shifted by under 0.01 eV, which is our DFT code's difference from it on single points at a charge of +1, each with its own elements. That is because VASP's PAW files here are lighter."}, "values": {"host_band_gap_in_HSE06_eV": 2.29, "stable_charges": [2, 1, 0, -1], "transition_levels": [{"charges": "+2/+1", "above_valence_band_eV": 0.82, "below_conduction_band_eV": 1.47}, {"charges": "+1/0", "above_valence_band_eV": 1.31, "below_conduction_band_eV": 0.98}, {"charges": "0/-1", "above_valence_band_eV": 2.27, "below_conduction_band_eV": 0.02}], "formation_energy_with_fermi_level_at_valence_band_top_eV": {"+2": -0.19, "+1": 0.63, "0": 1.93, "-1": 4.21, "-2": 6.77}, "formation_energy_with_fermi_level_in_mid_gap_eV": 1.77, "growth_for_these_energies": {"favours_the_defect": "most", "chemical_potentials_from_elements_at_0_K_eV": {"As": 0.0, "Al": -1.49}, "in_equilibrium_with": ["elemental As", "elemental P", "solid AlP from the Materials Project"]}, "unpaired_electrons": {"+2": 0, "+1": 1, "0": 0, "-1": 1}}, "bader_charges": {"method": "Bader's partition of r²SCAN's density in our DFT code, on VASP's structures and spins, in units of e. They are usually much smaller than formal charges.", "by_the_cell's_charge": {"+2": {"guest": 0.28, "atom_that_it_replaces": 2.21, "nearest_neighbours": [{"element": "P", "count": 4, "mean_charge": -0.6, "in_the_perfect_crystal": -1.24}]}, "+1": {"guest": 0.34, "atom_that_it_replaces": 2.21, "nearest_neighbours": [{"element": "P", "count": 4, "mean_charge": -0.71, "in_the_perfect_crystal": -1.24}]}, "0": {"guest": 0.38, "atom_that_it_replaces": 2.21, "nearest_neighbours": [{"element": "P", "count": 4, "mean_charge": -0.8, "in_the_perfect_crystal": -1.24}]}, "−1": {"guest": 0.13, "atom_that_it_replaces": 2.21, "nearest_neighbours": [{"element": "P", "count": 3, "mean_charge": -0.79, "in_the_perfect_crystal": -1.24}]}}}, "second_code": {"method": "Our DFT code repeated the stable states in r²SCAN as single points on VASP's structures and spins, with its own PAW files and its own energies of the elements. It then searched each for a lower electronic state, with the spin free and the atoms held. The structures, the band edges, any change in a larger supercell and any hydrogen-like estimate are taken from the first calculation, so those aren't checked.", "levels_above_valence_band": {"(+2/+1)": {"VASP_eV": 0.82, "dft_eV": 0.84, "difference_as_percent_of_the_gap": 0.8}, "(+1/0)": {"VASP_eV": 1.31, "dft_eV": 1.31, "difference_as_percent_of_the_gap": 0.2}, "(0/−1)": {"VASP_eV": 2.27, "dft_eV": 2.26, "difference_as_percent_of_the_gap": -0.4}}, "formation_energy_from_the_elements_in_mid_gap": {"VASP_eV": 3.26, "dft_eV": 3.26, "difference_as_percent": -0.1}, "search_by_charge": {"+2": "It found no state more than 0.05 eV lower.", "+1": "It found no state more than 0.05 eV lower.", "0": "It found no state more than 0.05 eV lower.", "−1": "It found no state more than 0.05 eV lower."}}, "g0w0": {"method": "Our DFT code ran G₀W₀ from r²SCAN, without spin–orbit coupling, on the host's own cell, with a k-mesh of 3×3×3, and on the defect's closed shells, with the supercell's 48 sites and one k-point. A closed shell's quasiparticle gives the level with the atoms held, and our own code corrects that for the cell's size, taking its charge as a point. VASP's energy of the relaxation that follows is added where an electron leaves, and subtracted where one arrives. A level that takes several electrons at once is the mean of its steps. These levels weren't converged in the cell's size or checked against measurements, and a d or f level can depend strongly on the functional from which G₀W₀ starts.", "host's_gap_eV": 2.5, "levels": {"(+2/+1)": {"r²SCAN's_level_as_percent_of_HSE06's_gap": 36, "G₀W₀'s_level_above_its_valence_band_eV": 0.99, "as_percent_of_its_gap": 40, "steps": [{"from_charge": 2, "to_charge": 1, "G₀W₀'s_level_with_the_atoms_held_eV": 1.23, "r²SCAN's_relaxation_energy_eV": 0.22, "change_in_a_larger_supercell_eV": -0.01}]}, "(+1/0)": {"r²SCAN's_level_as_percent_of_HSE06's_gap": 57, "G₀W₀'s_level_above_its_valence_band_eV": 1.41, "as_percent_of_its_gap": 56, "steps": [{"from_charge": 0, "to_charge": 1, "G₀W₀'s_level_with_the_atoms_held_eV": 1.25, "r²SCAN's_relaxation_energy_eV": 0.14, "change_in_a_larger_supercell_eV": 0.02}]}, "(0/−1)": {"r²SCAN's_level_as_percent_of_HSE06's_gap": 99, "G₀W₀'s_level_above_its_valence_band_eV": 2.5, "as_percent_of_its_gap": 100, "steps": [{"from_charge": 0, "to_charge": -1, "G₀W₀'s_level_with_the_atoms_held_eV": 2.57, "r²SCAN's_relaxation_energy_eV": 0.06, "change_in_a_larger_supercell_eV": -0.01}]}}}}, "HSE06": {"method": {"name": "HSE06 supercell at one k-point, with the atoms relaxed from where r²SCAN left them after a search in PBEsol, and corrected for its size, with r²SCAN's changes of energy in a larger supercell of 96 atoms", "program": "Our DFT code, after the semilocal runs in VASP 6.6.1, with our own scripts for the search, the relaxations and the size correction", "known_error": "As it's run here, against 18 measured levels of s and p elements on a site (13 in Si or Ge), this method was 0.08 eV off on average, or 9% of the gap (36% at worst), and mostly too high, where guessing mid-gap is 32% off. That passed our mark. The tests of the method as it's run here weren't blind: the calculation, and our rules for which values count, were refined after results on those cases had been seen, though nothing was fitted to them."}, "values": {"host_band_gap_eV": 2.29, "stable_charges": [2, 1, 0, -1], "transition_levels": [{"charges": "+2/+1", "above_valence_band_eV": 0.94, "below_conduction_band_eV": 1.35}, {"charges": "+1/0", "above_valence_band_eV": 1.36, "below_conduction_band_eV": 0.93}, {"charges": "0/-1", "above_valence_band_eV": 2.26, "below_conduction_band_eV": 0.03}], "capture_of_a_carrier": {"charge_before": 2, "captures": "electron", "zero_phonon_line_eV": 1.35, "relaxation_energy_eV": 0.23, "mean_phonon_energy_meV": 40, "huang_rhys_factor": 5.7, "classical_barrier_to_nonradiative_capture_eV": 1.38, "emission_peak_if_radiative_eV": 1.12, "emission_width_at_300_K_eV": 0.28}}}, "DD-RSH-CAM": {"method": {"name": "DD-RSH-CAM supercell at one k-point, with the atoms relaxed from where r²SCAN left them after a search in PBEsol, and corrected for its size, with r²SCAN's changes of energy in a larger supercell of 96 atoms", "program": "Our DFT code, after the semilocal runs in VASP 6.6.1, with our own scripts for the search, the relaxations and the size correction", "known_error": "As it's run here, against 16 measured levels of s and p elements on a site (13 in Si or Ge), this method was 0.10 eV off on average, or 10% of the gap (42% at worst), and mostly too high, where guessing mid-gap is 31% off. That passed our mark. It gave no value for 2 more. The tests of the method as it's run here weren't blind: the calculation, and our rules for which values count, were refined after results on those cases had been seen, though nothing was fitted to them."}, "values": {"host_band_gap_eV": 2.37, "stable_charges": [2, 1, 0, -1], "transition_levels": [{"charges": "+2/+1", "above_valence_band_eV": 1.05, "below_conduction_band_eV": 1.32}, {"charges": "+1/0", "above_valence_band_eV": 1.45, "below_conduction_band_eV": 0.92}, {"charges": "0/-1", "above_valence_band_eV": 2.29, "below_conduction_band_eV": 0.09}], "capture_of_a_carrier": {"charge_before": 2, "captures": "electron", "zero_phonon_line_eV": 1.32, "relaxation_energy_eV": 0.21, "mean_phonon_energy_meV": 39, "huang_rhys_factor": 5.4, "classical_barrier_to_nonradiative_capture_eV": 1.44, "emission_peak_if_radiative_eV": 1.11, "emission_width_at_300_K_eV": 0.27}}}}, "formation_energy_from_the_elements_in_mid_gap": {"about": "The guest comes from its element at 0 K, and any atom that it replaces returns to its own, so no compound limits their chemical potentials. The Fermi level is in the middle of HSE06's gap, and each method has its own lowest charge there. The elements have r²SCAN's structures and magnetic orders in each method, but for weak moments and moves worth under 0.05 eV, and any change that r²SCAN found in a larger supercell is added in each. Unless it's noted otherwise, the r²SCAN and rev-vdW-DF2 values are VASP's, shifted by our DFT code's difference from it on single points in r²SCAN. The HSE06 value comes from the same code and supercells as its levels, with no dispersion forces. The rev-vdW-DF2 value comes from single points in VASP on r²SCAN's structures and spins, at each charge within 0.5 eV of the lowest in r²SCAN. HSE06's and rev-vdW-DF2's formation energies haven't been checked against measurements.", "r²SCAN": {"program": "VASP, shifted towards our DFT code", "charge": 1, "energy_eV": 3.26}, "HSE06": {"program": "our DFT code", "charge": 1, "energy_eV": 3.31, "by_charge_with_fermi_level_at_valence_band_top_eV": {"+2": 1.23, "+1": 2.17, "0": 3.53, "−1": 5.79}}, "rev-vdW-DF2": {"program": "VASP, shifted towards our DFT code", "charge": 1, "energy_eV": 3.02}, "agreement": {"on_the_sign": "they agree", "spread_eV": 0.29, "spread_as_percent_of_the_mean_size": 9}}, "explaining_quantities": {"about": "These are for the first supercell, and the charges that came out stable, except those whose energy is only an estimate. Each functional relaxes from the last one's structure, and stops once it's predicted to gain under 8 meV more (16 in r²SCAN, after its first step), so distances may be a few hundredths of an Å off its own minimum, or still the last one's. One k-point can split bonds that should be equal, by as much as 6% for a soft centre in a narrow gap, and so a splitting of that size doesn't show a real distortion. A guest's move off its site may be false too. Orbitals are Kohn–Sham ones at the supercell's one k-point, which misses the band edges, and count from that functional's own valence-band top with no correction for the cell's charge, so they aren't transition levels. The nearest atoms needn't all be bonded.", "host_band_edges_on_r²SCAN's_structure_with_the_mean_potentials_aligned": {"r²SCAN": {"valence_band_top_eV": 0.0, "conduction_band_bottom_eV": 1.89}, "HSE06": {"valence_band_top_eV": -0.26, "conduction_band_bottom_eV": 2.03}}, "host_static_permittivity_in_r²SCAN_principal_values": [10.9, 10.9, 10.9], "r²SCAN": {"moments_and_shares": "within VASP's atomic spheres", "nearest_atoms_of_the_replaced_atom_Å": {"P": [2.36, 2.36, 2.36, 2.36]}, "by_charge": {"+2": {"no_atom_moved_in_this_functional": true, "nearest_atoms_Å": {"P": [2.36, 2.36, 2.36, 2.36]}, "guest_off_its_site_Å": 0.0, "largest_move_of_a_host_atom_Å": 0.07, "the_cell's_moment_μB": 0, "highest_filled_orbital": {"eV": -0.75, "percent_on_the_guest": 0}, "lowest_empty_orbital": {"eV": 1.11, "percent_on_the_guest": 23}}, "+1": {"no_atom_moved_in_this_functional": true, "nearest_atoms_Å": {"P": [2.43, 2.43, 2.44, 2.44]}, "guest_off_its_site_Å": 0.0, "largest_move_of_a_host_atom_Å": 0.08, "the_cell's_moment_μB": 1, "moment_on_the_guest_μB": 0.08, "highest_filled_orbital": {"eV": 0.86, "percent_on_the_guest": 22}, "lowest_empty_orbital": {"eV": 1.3, "percent_on_the_guest": 21}}, "0": {"no_atom_moved_in_this_functional": true, "nearest_atoms_Å": {"P": [2.47, 2.5, 2.51, 2.51]}, "guest_off_its_site_Å": 0.01, "largest_move_of_a_host_atom_Å": 0.15, "the_cell's_moment_μB": 0, "highest_filled_orbital": {"eV": 1.09, "percent_on_the_guest": 20}, "lowest_empty_orbital": {"eV": 1.96, "percent_on_the_guest": 12}}, "-1": {"nearest_atoms_Å": {"P": [2.39, 2.4, 2.46], "Ga": [3.15]}, "guest_off_its_site_Å": 0.97, "largest_move_of_a_host_atom_Å": 0.22, "the_cell's_moment_μB": 1, "moment_on_the_guest_μB": 0.19, "highest_filled_orbital": {"eV": 1.29, "percent_on_the_guest": 33}, "lowest_empty_orbital": {"eV": 1.79, "percent_on_the_guest": 26}}}}, "HSE06": {"moments_and_shares": "Hirshfeld's and Voronoi's, in our DFT code", "nearest_atoms_of_the_replaced_atom_Å": {"P": [2.36, 2.36, 2.36, 2.36]}, "by_charge": {"+2": {"nearest_atoms_Å": {"P": [2.35, 2.34, 2.34, 2.35]}, "guest_off_its_site_Å": 0.01, "largest_move_of_a_host_atom_Å": 0.07, "the_cell's_moment_μB": 0, "highest_filled_orbital": {"eV": -0.79, "percent_on_the_guest": 0}, "lowest_empty_orbital": {"eV": 1.67, "percent_on_the_guest": 13}}, "+1": {"no_atom_moved_in_this_functional": true, "nearest_atoms_Å": {"P": [2.43, 2.43, 2.44, 2.44]}, "guest_off_its_site_Å": 0.0, "largest_move_of_a_host_atom_Å": 0.08, "the_cell's_moment_μB": 1, "moment_on_the_guest_μB": 0.1, "highest_filled_orbital": {"eV": 1.01, "percent_on_the_guest": 13}, "lowest_empty_orbital": {"eV": 1.74, "percent_on_the_guest": 12}}, "0": {"no_atom_moved_in_this_functional": true, "nearest_atoms_Å": {"P": [2.47, 2.5, 2.51, 2.51]}, "guest_off_its_site_Å": 0.01, "largest_move_of_a_host_atom_Å": 0.15, "the_cell's_moment_μB": 0, "highest_filled_orbital": {"eV": 1.2, "percent_on_the_guest": 12}, "lowest_empty_orbital": {"eV": 2.38, "percent_on_the_guest": 9}}, "-1": {"nearest_atoms_Å": {"P": [2.38, 2.4, 2.45], "Ga": [3.13]}, "guest_off_its_site_Å": 0.99, "largest_move_of_a_host_atom_Å": 0.21, "the_cell's_moment_μB": 1, "moment_on_the_guest_μB": 0.27, "highest_filled_orbital": {"eV": 1.44, "percent_on_the_guest": 22}, "lowest_empty_orbital": {"eV": 2.22, "percent_on_the_guest": 16}}}}, "DD-RSH-CAM": {"moments_and_shares": "Hirshfeld's and Voronoi's, in our DFT code", "nearest_atoms_of_the_replaced_atom_Å": {"P": [2.35, 2.35, 2.35, 2.35]}, "by_charge": {"+2": {"nearest_atoms_Å": {"P": [2.34, 2.34, 2.34, 2.34]}, "guest_off_its_site_Å": 0.01, "largest_move_of_a_host_atom_Å": 0.07, "the_cell's_moment_μB": 0, "highest_filled_orbital": {"eV": -0.77, "percent_on_the_guest": 0}, "lowest_empty_orbital": {"eV": 1.84, "percent_on_the_guest": 12}}, "+1": {"no_atom_moved_in_this_functional": true, "nearest_atoms_Å": {"P": [2.42, 2.42, 2.43, 2.43]}, "guest_off_its_site_Å": 0.0, "largest_move_of_a_host_atom_Å": 0.08, "the_cell's_moment_μB": 1, "moment_on_the_guest_μB": 0.11, "highest_filled_orbital": {"eV": 1.05, "percent_on_the_guest": 12}, "lowest_empty_orbital": {"eV": 1.9, "percent_on_the_guest": 12}}, "0": {"no_atom_moved_in_this_functional": true, "nearest_atoms_Å": {"P": [2.46, 2.49, 2.5, 2.5]}, "guest_off_its_site_Å": 0.01, "largest_move_of_a_host_atom_Å": 0.15, "the_cell's_moment_μB": 0, "highest_filled_orbital": {"eV": 1.22, "percent_on_the_guest": 12}, "lowest_empty_orbital": {"eV": 2.49, "percent_on_the_guest": 8}}, "-1": {"nearest_atoms_Å": {"P": [2.38, 2.39, 2.45], "Ga": [3.13]}, "guest_off_its_site_Å": 0.99, "largest_move_of_a_host_atom_Å": 0.22, "the_cell's_moment_μB": 1, "moment_on_the_guest_μB": 0.26, "highest_filled_orbital": {"eV": 1.45, "percent_on_the_guest": 22}, "lowest_empty_orbital": {"eV": 2.36, "percent_on_the_guest": 15}}}}}, "structure": {"host": {"relaxed_in": "r²SCAN", "relaxed_by": "our DFT code", "cell": {"a": 5.459}, "sites": [["Ga", "3c", 0, 0.5, 0.5], ["Al", "1a", 0, 0, 0], ["P", "4e", 0.25, 0.25, 0.25]], "starting_structure": "an ordered model of a disordered alloy, made by putting other elements into a structure from the Materials Project or the Crystallography Open Database and relaxing it with the learned potential PET-OMat"}, "defect_in_r²SCAN": {"supercell_vectors_Å": [[-5.459, -5.459, 5.459], [-5.459, 5.459, 5.459], [-5.459, 0.0, -10.919]], "the_16_nearest_atoms_from_the_guest_by_charge_Å": {"+2": [["P", -1.37, -1.35, 1.36], ["P", 1.37, 1.36, 1.36], ["P", -1.37, 1.36, -1.36], ["P", 1.37, -1.36, -1.37], ["Ga", 0.07, -2.73, 2.73], ["Ga", -0.06, -2.73, -2.74], ["Ga", -2.74, -2.73, -0.07], ["Ga", 2.74, -2.73, 0.07], ["Ga", -0.04, 2.74, 2.75], ["Ga", 0.04, 2.74, -2.75], ["Ga", 2.75, 2.74, -0.05], ["Ga", -2.74, 0.06, 2.75], ["Ga", -2.75, 2.74, 0.05], ["Ga", 2.75, -0.06, 2.74], ["Ga", 2.74, 0.06, -2.75], ["Ga", -2.75, -0.06, -2.75]], "+1": [["P", -1.4, -1.41, 1.4], ["P", 1.4, -1.41, -1.4], ["P", -1.41, 1.41, -1.41], ["P", 1.41, 1.41, 1.41], ["Ga", 0.04, -2.74, 2.74], ["Ga", -2.74, 0.04, 2.74], ["Ga", -0.04, -2.74, -2.75], ["Ga", 2.74, 0.03, -2.74], ["Ga", -2.75, -2.74, -0.04], ["Ga", 2.75, -2.74, 0.04], ["Ga", 0.02, 2.75, -2.75], ["Ga", -0.02, 2.75, 2.75], ["Ga", 2.75, -0.03, 2.75], ["Ga", -2.75, -0.03, -2.75], ["Ga", 2.75, 2.75, -0.03], ["Ga", -2.75, 2.75, 0.02]], "0": [["P", -1.42, -1.45, 1.42], ["P", 1.42, -1.48, -1.42], ["P", 1.44, 1.44, 1.47], ["P", -1.47, 1.44, -1.43], ["Ga", 2.73, 0.0, -2.72], ["Ga", -2.74, 0.0, 2.73], ["Ga", -0.01, 2.74, -2.74], ["Ga", 2.74, 2.74, 0.01], ["Ga", 2.74, -0.01, 2.76], ["Ga", -2.76, -0.01, -2.74], ["Ga", -0.02, 2.75, 2.76], ["Ga", -0.02, -2.76, -2.75], ["Ga", 0.01, -2.75, 2.76], ["Ga", -2.76, -2.76, -0.01], ["Ga", 2.75, -2.77, 0.02], ["Ga", -2.77, 2.75, 0.01]], "-1": [["P", -2.03, -0.92, 0.87], ["P", 0.86, -0.93, -2.04], ["P", 0.89, 2.09, 0.93], ["Ga", 2.18, -2.2, -0.57], ["Ga", 2.18, 0.59, 2.2], ["Ga", -0.59, -2.21, 2.21], ["P", -1.83, 1.85, -1.83], ["P", 3.51, -0.81, 0.83], ["P", 0.8, -0.82, 3.54], ["P", 0.79, -3.54, 0.82], ["Ga", 2.15, 0.58, -3.3], ["Ga", -3.32, 0.58, 2.16], ["Ga", 2.17, 3.34, -0.56], ["Ga", -3.34, -2.2, -0.59], ["Ga", -0.6, -2.21, -3.35], ["Ga", -0.59, 3.35, 2.21]]}}}, "notes": {"on all the methods": ["Charges from +2 to −2 were calculated, in a supercell of 48 atoms whose images lie 9.5 Å apart. There, at one mean-value k-point, away from Γ, VASP relaxed 58 defect structures with PBEsol, and then, with r²SCAN, the best at each charge that the defect held. A relaxation stops, often at its first step in the second functional, once it is predicted to gain under 4 meV more in the first or 8 meV in the second (16 after its first step), and that gain is counted. One that runs out of steps may have up to 50 meV left. The size correction (after Kumagai and Oba) uses a static permittivity of 10.9. Of the structures in PBEsol, 36 began from random distortions, at charges of +2, +1, 0, −1 and −2. Where PBEsol left other forms near the best there, the lowest few were relaxed in r²SCAN too. Last, five in PBEsol began from the best structure of a nearby charge. That stage found no clearly lower state that is counted. Since the first supercell's size can decide between close structures, two more of them, at a charge of −1, were relaxed in r²SCAN in a larger one too. No clearly lower state came of that.", "Only the nearest neighbours are listed, so longer bonds may be left out.", "Every value leaves out spin–orbit coupling, which in r²SCAN narrows the host's gap by 0.02 eV (1%).", "The host was relaxed with its symmetry kept. On a coarser k-mesh that both codes took, VASP's gap with the supercell's PAW files differs from our DFT code's in HSE06 by +0.000 eV (+0.0%), and in DD-RSH-CAM by +0.007 eV (+0.3%).", "DD-RSH-CAM's share of exact exchange comes from the electronic permittivity in r²SCAN, and wasn't made self-consistent. Fitted to the screening in the random-phase approximation on r²SCAN's bands, its inverse range is 1.25 Å⁻¹.", "The search can still miss a lower structure. In 91 settled defects of a random sample, twelve further random starting structures at each charge that they held lowered the least energy at some Fermi level by over 0.1 eV in 11, in r²SCAN's first supercell. The median of those falls was 0.4 eV (17% of the gap), and the largest 1.9 eV. Counting unstable charges too, 27 of 424 states fell by over 0.1 eV. This record's values include no such further random structures.", "To scale any error here, 0.1 eV is 4.4% of this crystal's gap in HSE06. The tests and other runs of ours that the methods' notes cite mostly used earlier builds of the programs."], "on r²SCAN": ["Aligned by the mean electrostatic potential, HSE06's valence-band top lies 0.26 eV below r²SCAN's, and its conduction-band bottom 0.14 eV above r²SCAN's, whose gap is 1.89 eV with the supercell's settings. Unless it is said below, a deep level stays put while those edges move, so its depth changes by that edge's shift.", "With r²SCAN, VASP also relaxed the states that are stable or nearly so in a larger supercell, of 96 atoms whose images lie 13.4 Å apart, and corrected them likewise. That changed their energies by +0.02 eV at +2, +0.01 eV at +1, +0.03 eV at 0, +0.03 eV at −1 and +0.32 eV at −2. The results include those changes, while the structures and the relaxation that follows a capture are the first cell's. Any other charge takes the change of the nearest one that was repeated. Counting from the valence-band top, the first cell alone gave (+2/+1) at 0.83 eV; (+1/0) at 1.29 eV; (0/−2) at 2.27 eV.", "At a charge of +2, it has 4 P at 2.36 Å, where Al had 4 P at 2.36 Å. At a charge of +1, with one unpaired electron and 81% of the atoms' spin on four P and one As, it has 4 P at 2.43 Å, where Al had 4 P at 2.36 Å. At a charge of −1, with one unpaired electron and 55% of the atoms' spin on one As and one P, it has 3 P at 2.39 to 2.46 Å, where Al had 4 P at 2.36 Å (of which 1 P is now 3.19 Å away), and lies 1.0 Å off the site.", "These energies put the crystal 3 meV per atom above its competing phases of other formulas, which is within the functional's error, so it is taken as level with them, which narrows the chemical potentials' range or fixes them.", "Of that relaxation, 0.04 eV is the correction for the cell's size, mostly for the ions' polarisation beyond it. The motion and its forces are only those within the cell. By the forces that set off that motion, the phonons' mean energy is 35 meV, and so the Huang–Rhys factor is 3.9. That makes the band 0.16 eV wide at half its height in the cold, and 0.21 eV at 300 K. The two states' parabolas cross 2.5 eV up, which is the classical barrier to capture without light. Any error in HSE06's gap passes into these energies. Stiff modes rule the phonons' mean energy, so the Huang–Rhys factor is a lower bound. In our tests of an earlier version of this method in GaN, emission peaks were 0.15 to 0.9 eV too low, or 4 to 26% of its gap.", "With the Fermi level less than 0.10 eV above the valence-band top its energy is below zero, so it would form until it had pushed the Fermi level back.", "At a charge of −2, where it isn't stable, the last carriers may be the band's own, which only so small a cell holds near the defect. The level (0/−1) lies inside r²SCAN's own conduction band, and would leave the gap if it moved with that edge to HSE06's. The level (0/−1) lies so near the conduction-band bottom that the charge −1 may not be stable.", "The chemical potentials rest on energies at 0 K in r²SCAN, by our DFT code, of the elements, the host and any competing phases, each relaxed within its symmetry and searched for lower magnetic states in small cells. Those phases were picked from lists of known and predicted crystals by earlier calculations and learned potentials' estimates, so one may have been missed. Unmeasured cells that seem to be only the host with a little of the guest weren't counted."], "on HSE06": ["Our DFT code then relaxed the perfect cell and five of the defect's structures in HSE06, on the same lattice. The perfect cell's atoms hardly moved. The valence-band top and the gap of 2.29 eV are HSE06's by our DFT code for the crystal's own cell, whose atoms were relaxed likewise, but on a k-mesh and with its symmetry kept. That hardly changed the gap.", "At each structure's end our DFT code searched for a lower electronic state, with the net spin free. The atoms were held in that search, so it can miss a state that is lower only once they have moved. For the states that count it found none more than 0.03 eV lower.", "With r²SCAN, VASP also relaxed the states that are stable or nearly so in a larger supercell, of 96 atoms whose images lie 13.4 Å apart, and corrected them likewise. That changed their energies by +0.02 eV at +2, +0.01 eV at +1, +0.03 eV at 0, +0.03 eV at −1 and +0.32 eV at −2. HSE06 wasn't run in that cell, and its energies at those charges are given the same changes. Any other charge takes the change of the nearest one that was repeated.", "As the Fermi level rises through the gap, the defect's charge goes from +2 to +1, then 0, then −1. (+2/+1) lies 0.94 eV above the valence-band top and 1.35 eV below the conduction-band bottom. (+1/0) lies 1.36 eV above the valence-band top and 0.93 eV below the conduction-band bottom. (0/−1) lies 2.26 eV above the valence-band top and 0.03 eV below the conduction-band bottom.", "At a charge of +2, it has 4 P at 2.35 Å, where Al had 4 P at 2.36 Å. At a charge of +1, with one unpaired electron and 69% of the atoms' spin on four P and one As, it has 4 P at 2.43 Å, where Al had 4 P at 2.36 Å. At a charge of −1, with one unpaired electron and 53% of the atoms' spin on one As and two P, it has 3 P at 2.38 to 2.45 Å, where Al had 4 P at 2.36 Å (of which 1 P is now 3.18 Å away), and lies 1.0 Å off the site.", "The defect's own relaxation in HSE06 gained 0.01 eV at +2, 0.00 eV at +1, 0.00 eV at 0, 0.01 eV at −1 and 0.01 eV at −2.", "At a charge of +2 the defect can capture an electron from the conduction-band bottom, which frees 1.35 eV. The atoms then move, by 1.3 amu^½ Å in mass-weighted distance, and give 0.23 eV to phonons, so the emission peaks at 1.12 eV. Of that relaxation, 0.03 eV is the correction for the cell's size, mostly for the ions' polarisation beyond it. The motion and its forces are only those within the cell. By the forces that set off that motion, the phonons' mean energy is 40 meV, and so the Huang–Rhys factor is 5.7. That makes the band 0.22 eV wide at half its height in the cold, and 0.28 eV at 300 K. The two states' parabolas cross 1.4 eV up, which is the classical barrier to capture without light. Any error in HSE06's gap passes into these energies. Stiff modes rule the phonons' mean energy, so the Huang–Rhys factor is a lower bound. This hybrid's light, as it's calculated here, wasn't checked against measurement.", "The level (0/−1) lies so near the conduction-band bottom that the charge −1 may not be stable."], "on DD-RSH-CAM": ["Our DFT code then relaxed the perfect cell and five of the defect's structures in DD-RSH-CAM, on the same lattice. The perfect cell's atoms moved by up to 0.01 Å, which gained 0.01 eV, and the defect's structures were given the same moves beforehand. The valence-band top and the gap of 2.38 eV are DD-RSH-CAM's by our DFT code for the crystal's own cell, whose atoms were relaxed likewise, but on a k-mesh and with its symmetry kept. That widened the gap by 0.01 eV. DD-RSH-CAM's share of exact exchange falls from 100% at short range to 11% at long range, which is the inverse of the crystal's electronic permittivity, and is half way between at 0.4 Å.", "At each structure's end our DFT code searched for a lower electronic state, with the net spin free. The atoms were held in that search, so it can miss a state that is lower only once they have moved. For the states that count it found none more than 0.03 eV lower.", "With r²SCAN, VASP also relaxed the states that are stable or nearly so in a larger supercell, of 96 atoms whose images lie 13.4 Å apart, and corrected them likewise. That changed their energies by +0.02 eV at +2, +0.01 eV at +1, +0.03 eV at 0, +0.03 eV at −1 and +0.32 eV at −2. DD-RSH-CAM wasn't run in that cell, and its energies at those charges are given the same changes. Any other charge takes the change of the nearest one that was repeated.", "As the Fermi level rises through the gap, the defect's charge goes from +2 to +1, then 0, then −1. (+2/+1) lies 1.05 eV above the valence-band top and 1.32 eV below the conduction-band bottom. (+1/0) lies 1.45 eV above the valence-band top and 0.92 eV below the conduction-band bottom. (0/−1) lies 2.29 eV above the valence-band top and 0.09 eV below the conduction-band bottom.", "That puts (+2/+1) 1.47 eV, (+1/0) 0.98 eV and (0/−1) 0.01 eV below HSE06's conduction-band bottom.", "At a charge of +2, it has 4 P at 2.34 Å, where Al had 4 P at 2.35 Å. At a charge of +1, with one unpaired electron and 68% of the atoms' spin on four P and one As, it has 4 P at 2.42 Å, where Al had 4 P at 2.35 Å. At a charge of 0, it has 4 P at 2.46 to 2.50 Å, where Al had 4 P at 2.35 Å. At a charge of −1, with one unpaired electron and 51% of the atoms' spin on one As and two P, it has 3 P at 2.38 to 2.45 Å, where Al had 4 P at 2.35 Å (of which 1 P is now 3.15 Å away), and lies 1.0 Å off the site.", "The defect's own relaxation in DD-RSH-CAM gained 0.01 eV at +2, 0.00 eV at +1, 0.00 eV at 0, 0.01 eV at −1 and 0.01 eV at −2.", "At a charge of +2 the defect can capture an electron from the conduction-band bottom, which frees 1.32 eV. The atoms then move, by 1.3 amu^½ Å in mass-weighted distance, and give 0.21 eV to phonons, so the emission peaks at 1.11 eV. Of that relaxation, 0.03 eV is the correction for the cell's size, mostly for the ions' polarisation beyond it. The motion and its forces are only those within the cell. By the forces that set off that motion, the phonons' mean energy is 39 meV, and so the Huang–Rhys factor is 5.4. That makes the band 0.22 eV wide at half its height in the cold, and 0.27 eV at 300 K. The two states' parabolas cross 1.4 eV up, which is the classical barrier to capture without light. Any error in DD-RSH-CAM's gap passes into these energies. Stiff modes rule the phonons' mean energy, so the Huang–Rhys factor is a lower bound. This hybrid's light, as it's calculated here, wasn't checked against measurement.", "The level (0/−1) lies so near the conduction-band bottom that the charge −1 may not be stable."]}, "run_times": ["HSE06 single point, with a search for lower states, in our DFT code, 2 runs (48 atoms): 96 to 110 s each on 8 vCPUs (AMD EPYC, Intel Xeon).", "HSE06 relaxation, with a search for lower states, in our DFT code, 6 runs (48 atoms): 35 to 563 s each on 8 vCPUs (AMD EPYC, Intel Xeon).", "HSE06 band edges of the host in our DFT code (8 atoms): 6 s on 16 vCPUs (AMD EPYC).", "HSE06 relaxation of the host's own cell in our DFT code (8 atoms): 9 s on 8 vCPUs (AMD EPYC).", "HSE06 band edges of the host in our DFT code (8 atoms): 7 s on 8 vCPUs (AMD EPYC).", "DD-RSH-CAM single point, with a search for lower states, in our DFT code, 2 runs (48 atoms): 88 to 116 s each on 8 vCPUs (AMD EPYC).", "DD-RSH-CAM relaxation, with a search for lower states, in our DFT code, 6 runs (48 atoms): 55 to 612 s each on 8 vCPUs (AMD EPYC, Intel Xeon).", "DD-RSH-CAM band edges of the host in our DFT code (8 atoms): 7 s on 16 vCPUs (AMD EPYC).", "DD-RSH-CAM relaxation of the host's own cell in our DFT code (8 atoms): 35 s on 8 vCPUs (Intel Xeon).", "DD-RSH-CAM band edges of the host in our DFT code (8 atoms): 15 s on 8 vCPUs (AMD EPYC).", "HSE06 single point of a reference in our DFT code, 2 runs (1 to 2 atoms): 11 to 28 s each on 8 vCPUs (AMD EPYC).", "r²SCAN single point, with a search for lower states, in our DFT code, 5 runs (48 atoms): 28 to 80 s each on 8 vCPUs (AMD EPYC, Intel Xeon).", "r²SCAN single point of a reference in our DFT code, 2 runs (1 to 2 atoms): 2 to 5 s each on 8 vCPUs (AMD EPYC).", "G₀W₀ of the host in our DFT code (8 atoms): 12 s on 16 vCPUs (Intel Xeon).", "G₀W₀ of a doped supercell in our DFT code, 2 runs (48 atoms): 37 to 87 s each on 16 vCPUs (Intel Xeon)."]}